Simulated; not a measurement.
{"formula": "Li3Y3PuSe8", "space_group": "R-3m", "property": "orbital make-up of the electronic states", "method": {"name": "r²SCAN+rVV10, with Löwdin's projections of the states", "program": "our DFT code", "known_error": "In our tests on 61 crystals, our DFT code and VASP agreed within 0.05 eV on a centre and 1 point on a share nine times in ten, but another choice of orbitals often changes a share by 10 to 60% of itself, and typically moves a centre by 0.1 eV, or by 0.3 for an early metal's d and 0.7 for a metal's p."}, "notes": ["Our DFT code projects the states on free atoms' orbitals, made orthogonal by Löwdin's method, and our own script averages over energy, so counts and shares are approximate.", "A shell's centre is the mean energy of the middle 80% of its filled states, over all its element's atoms, and its marks are the means around their 10% and 90% points. Its count includes its share of the bonds, so a formally empty shell has one too.", "In reality the 5f states of Pu are much changed by spin–orbit coupling and by correlation, which are left out, so their figures are only a rough guide.", "The shares of the highest filled and the lowest empty state are means over any states that are degenerate with them. Those within 0.3 eV can differ, since a flatter band nearby can outweigh that state.", "The rest of the states lies in shells that aren't named, such as most elements' outer s, or in no orbital, as between the atoms. Most metals' empty p shells aren't projected on, so their neighbours' counts and shares take in part of that weight.", "The d shells of Y and Pu are wide enough to take in part of the neighbours' states, so their weight in the filled states can be too high.", "These states are calculated without spin–orbit coupling, which would split Se 4p, and could mix or swap the make-up of the band edges.", "The remaining notes are on the crystal's structure and ground state.", "A partly filled 5f shell has several states in r²SCAN, and a calculation can end in one that is up to 0.1 eV per atom above the lowest, with another gap and another ranking of the magnetic orders.", "r²SCAN puts the filled 5f levels of plutonium too high and the empty ones too low, so the real gap may be much wider than r²SCAN's.", "The ground state's band edges weren't searched for again with spin–orbit coupling, so its gap with that may be too wide. The ground state's two gaps alone don't show whether spin–orbit coupling has inverted the bands.", "With spin–orbit coupling a gap in r²SCAN+rVV10 is usually too narrow, unless the bands are inverted, so it needn't be nearer the real one than the gap without.", "r²SCAN+rVV10 can choose the wrong magnetic order, or give one to a crystal that really has none."], "caution": "The crystal's structure or ground state is in some doubt; see the notes after the results.", "structure": {"cell": {"a": 8.137, "c": 19.179}, "sites": [["Li", "9d", 0.5, 0, 0.5], ["Y", "9e", 0.5, 0, 0], ["Pu", "3a", 0, 0, 0], ["Se", "6c", 0, 0, 0.2487], ["Se", "18h", 0.1648, 0.8352, 0.0833]], "relaxed_in": "r²SCAN+rVV10", "starting_structure": "a calculated one from the Alexandria database"}, "values": {"filled_shells": {"Y 4d": {"electrons_per_atom": 1.8, "centre_eV": null, "lower_mark_eV": null, "upper_mark_eV": -1.1}, "Pu 6d": {"electrons_per_atom": 2.5, "centre_eV": null, "lower_mark_eV": null, "upper_mark_eV": -1.4}, "Pu 5f": {"electrons_per_atom": 5.1, "centre_eV": -1.19, "lower_mark_eV": -2.1, "upper_mark_eV": -0.3}, "Se 4p": {"electrons_per_atom": 4.7, "centre_eV": -1.87, "lower_mark_eV": -3.2, "upper_mark_eV": -0.7}}, "shares_within_0.3_eV_of_the_valence_band_top_percent": {"Se 4p": 55, "Pu 5f": 40, "Y 4d": 3, "the rest": 2}, "shares_within_0.3_eV_of_the_conduction_band_bottom_percent": {"Pu 5f": 79, "Se 4p": 15, "Y 4d": 4, "the rest": 2}, "shares_of_the_highest_filled_state_percent": {"Se 4p": 51, "Pu 5f": 47, "Y 4d": 1, "the rest": 1}, "shares_of_the_lowest_empty_state_percent": {"Pu 5f": 87, "Se 4p": 10, "Y 4d": 2, "the rest": 2}}, "ground_state": {"method": "r²SCAN+rVV10", "program": "our DFT code", "energy_above_hull_meV_per_atom": 40, "magnetic_order": "antiferromagnetic"}, "notes_on_the_results": {"notes": ["Part of Y 4d lies far down, among the s bands, which pull its lower mark down to −10.6 eV, and can pull its centre too, which comes out at −2.87 eV, so neither is given as a value.", "Part of Pu 6d lies far down, among the s bands, which pull its lower mark down to −12.0 eV, and can pull its centre too, which comes out at −4.08 eV, so neither is given as a value.", "Energies are from the valence-band top, and states are counted down to −12 eV, or −17 for Y 4d, Pu 6d and Se 4p. A shell may have gaps between its marks, so its centre is a mean and needn't be a level. Weight in a distant band can pull a mark far out, and the centre too.", "The remaining notes are on the crystal's structure and ground state.", "The ground state's moments on plutonium are the spins alone, without the orbital moments that spin–orbit coupling brings. The real moments on plutonium, and their order, may be quite different, or they may vanish."]}, "run_times": {"this_property": ["Our DFT code, r²SCAN+rVV10 single point with density of states (30 atoms, 5×5×5 k-mesh, 9×9×9 k-mesh for the density of states, spin-polarised): 12 min on 16 vCPUs (Intel Xeon)."]}}